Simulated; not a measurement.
{"formula": "La4Cu2N", "space_group": "C2/m", "property": "magnetic ground state among collinear orders", "method": {"name": "r²SCAN", "program": "dft", "known_error": "On metals with no moment on V to Ni or in an f shell in our tests, it told rightly whether a magnet has a net moment or is an antiferromagnet in 4 of 7, gave moments to 7 of 18 that have no magnetic order, and made weak magnets' moments several times too large. Its competing phases and elements may have used one too. Put on one zero, their energies agreed within 0.13 meV per atom in nine of ten, but about one magnetic run in fifty ended in another state."}, "notes": ["The moments are spins alone, and a site's is that within a sphere whose radius is about 0.4 of its atom's shortest bond.", "A label such as La1 counts that element's sites, in the structure's order."], "caution": "Some of these results are doubtful; see the notes after them.", "structure": {"cell": {"a": 13.309, "b": 3.873, "c": 8.34, "beta": 125.59}, "sites": [["La", "4i", 0.0876, 0, 0.3676], ["La", "4i", 0.3512, 0, 0.939], ["Cu", "4i", 0.3869, 0, 0.3362], ["N", "2a", 0, 0, 0]], "relaxed_in": "r²SCAN", "starting_structure": "a calculated one from the Alexandria database"}, "values": {"magnetic_order": "ferromagnetic", "kind_of_order_is_decided_in_this_method": false, "net_moment_μB_per_formula_unit": 1.13, "magnetisation_T": 0.076, "site_moments_μB": {"La1": 0.09, "La2": 0.06}, "spin_polarisation_at_fermi_level_percent": -6, "list_of_orders": [{"order": "parallel spins", "energy_meV_per_magnetic_atom": 0}, {"order": "no moments", "energy_meV_per_magnetic_atom": 19.0}]}, "ground_state": {"method": "r²SCAN", "program": "dft", "energy_above_hull_meV_per_atom": 34}, "notes_on_the_results": {"notes": ["By their coarse meshes of k-points, the list's energies can be several meV off.", "The polarisation is averaged over about 0.1 eV, and is negative since it favours the minority spin.", "The magnetic order is undecided, since a rougher run with opposed spins, which are slight within the atomic spheres, ended near or below parallel spins and wasn't followed up. The values are for the lowest of the other states. The pairs that N bridges at over 140° are La–N–La at 5.14 Å (180°) and 5.20 Å (180°). DFT often gives a metal weak moments that the real one lacks, so this one's may not be real.", "No state is clearly lower than this one, of those found from seven collinear starts. The list's distances and energies, per La, are from rougher runs with fewer k-points, on the structure relaxed from parallel spins. With the two compared states relaxed and with the full k-points, the best other state lies 16.8 meV per La higher. Most of the moment lies outside the spheres of the atoms that count as magnetic, so these energies aren't couplings between those atoms' spins. One rougher run, whose opposed spins are slight within the atomic spheres, ended 2.5 meV per La above parallel spins, and isn't counted among the other states. So parallel spins may lead by less or not at all."]}}